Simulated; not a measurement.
{"formula": "Ba5PtAg", "space_group": "P2_1/m", "property": "orbital make-up of the electronic states", "method": {"name": "r²SCAN, with Löwdin's projections of the states", "program": "our DFT code", "known_error": "In our tests on 61 crystals, our DFT code and VASP agreed within 0.05 eV on a centre and 1 point on a share nine times in ten, but another choice of orbitals often changes a share by 10 to 60% of itself, and typically moves a centre by 0.1 eV, or by 0.3 for an early metal's d and 0.7 for a metal's p."}, "notes": ["Our DFT code projects the states on free atoms' orbitals, made orthogonal by Löwdin's method, and our own script averages over energy, so counts and shares are approximate.", "A shell's centre is the mean energy of the middle 80% of its filled states, over all its element's atoms, and its marks are the means around their 10% and 90% points. Its count includes its share of the bonds, so a formally empty shell has one too.", "Energies are from the Fermi level, and states are counted down to −12 eV, or −17 for Ba 5p. A shell may have gaps between its marks, so its centre is a mean and needn't be a level. Weight in a distant band can pull a mark far out, and the centre too.", "Densities of states are of both spins, and are converged to about 5%, except beside narrow peaks and in dips. Those at the Fermi level are averaged over about 0.1 eV, so beside a steep edge they take in its tail.", "The rest of the states lies in shells that aren't named, such as most elements' outer s, or in no orbital, as between the atoms. Most metals' empty p shells aren't projected on, so their neighbours' counts and shares take in part of that weight.", "The empty d shell of Ba is projected on for the shares, and not for the counts.", "The d shell of Ba is wide enough to take in part of the neighbours' states, so its weight at the Fermi level can be too high.", "These states are calculated without spin–orbit coupling, which would split Ba 5p and Pt 5d.", "The remaining notes are on the crystal's structure and ground state.", "r²SCAN can give a metal moments that are too large, or that the real one lacks, and can choose the wrong order."], "caution": "The crystal's structure or ground state is in some doubt; see the notes after the results.", "structure": {"cell": {"a": 10.874, "b": 4.695, "c": 13.348, "beta": 87.9}, "sites": [["Ba", "2e", 0.019, 0.25, 0.143], ["Ba", "2e", 0.3334, 0.25, 0.777], ["Ba", "2e", 0.3459, 0.25, 0.351], ["Ba", "2e", 0.6482, 0.25, 0.9409], ["Ba", "2e", 0.8826, 0.25, 0.4295], ["Pt", "2e", 0.5025, 0.25, 0.1533], ["Ag", "2e", 0.9066, 0.25, 0.6824]], "relaxed_in": "r²SCAN", "starting_structure": "a calculated one from the Alexandria database"}, "values": {"filled_shells": {"Ba 5p": {"electrons_per_atom": 6.0, "centre_eV": -14.51, "lower_mark_eV": -14.8, "upper_mark_eV": -14.0}, "Pt 5d": {"electrons_per_atom": 9.5, "centre_eV": -3.02, "lower_mark_eV": -3.3, "upper_mark_eV": -2.8}, "Ag 4d": {"electrons_per_atom": 9.9, "centre_eV": -4.81, "lower_mark_eV": -4.9, "upper_mark_eV": -4.7}}, "states_at_the_fermi_level_per_eV_per_atom": 0.91, "mean_states_per_eV_per_atom_in_ranges_from_the_fermi_level": {"−1.5 to 0 eV": 0.65, "−0.3 to 0 eV": 0.82, "0 to 0.3 eV": 0.73, "0 to 1.5 eV": 1.42}, "shares_at_the_fermi_level_percent": {"Ba 5d": 77, "Pt 5d": 1, "Ag 4d": 1, "the rest": 22}, "states_at_the_fermi_level_per_eV_per_atom_of_its_element": {"Ba 5d": 0.98, "Pt 5d": 0.049, "Ag 4d": 0.032}}, "ground_state": {"method": "r²SCAN", "program": "our DFT code", "energy_above_hull_meV_per_atom": 47, "magnetic_order": "ferromagnetic", "kind_of_order_is_decided_in_this_method": false}, "notes_on_the_results": {"notes": ["Within 1.5 eV of the Fermi level the density of states, per eV and atom and averaged over about 0.1 eV, is highest (1.91) at +1.25 eV. Within 1.5 eV of the Fermi level it is lowest (0.17) at the lower end of that range.", "The remaining notes are on the crystal's structure and ground state.", "The crystal's relaxation moved far from the starting structure.", "The magnetic order is undecided, since no order with opposed spins was tried."]}, "run_times": {"this_property": ["Our DFT code, r²SCAN single point with density of states, 2 runs (14 atoms, 96 k-points, 420-point k-mesh for the density of states, spin-polarised): 16 to 23 min each on 16 vCPUs (AMD EPYC).", "Our DFT code, r²SCAN single point with density of states, 2 runs (14 atoms, 240 k-points, 420-point k-mesh for the density of states, spin-polarised): 25 to 35 min each on 32 vCPUs (Intel Xeon).", "Our DFT code, r²SCAN single point with density of states, with its SCF unconverged, 2 runs (14 atoms, 240 k-points, 420-point k-mesh for the density of states, spin-polarised): 6.0 to 7.0 min each on 16 vCPUs (AMD EPYC).", "Together these used 46 vCPU-hours.", "Of these, the runs added for the analysis of the shells (methods run: r²SCAN) used 21 vCPU-hours.", "Of these, the runs added for the analysis of the Fermi level (methods run: r²SCAN) used 25 vCPU-hours.", "A calculation may also rest on runs that weren't added for it."]}}